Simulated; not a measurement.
{"series": "The resistance of the Σ3 (77-2)/(1 1 10)[1-10] asymmetric tilt boundary in cubic conductors", "what_changes": "the conductor, and with it any crystal structure and the boundary's lowest form, such as which element lies on its plane", "about": "These values are gathered from the members' own records, and the series may have further members that aren't given here. A pair of members is compared in the methods that have both. The methods disagree on it if two put it in opposite orders, each by more than any stated margin, and it's otherwise too close to tell if one is within that margin. Signs are counted likewise. A percentage is null where the mean size is within the margin. Agreement between methods doesn't show that they're right.", "quantities": [{"quantity": "the specific resistance at 300 K, in fΩ m²", "methods_and_checks": [{"for": ["Mo (bcc)", "Nb (bcc)"], "about": "Landauer transmission from plane-wave DFT, in r²SCAN, PBEsol and LAK (the meta-GGA of Lebeda, Aschebrock and Kümmel), across one flat, ordered boundary that r²SCAN relaxed from potentials' proposals. The resistance leaves out the perfect crystals' ballistic one. This method missed its lab check. As a share of what measured polycrystals show for each boundary crossed, which is itself uncertain by up to twofold, the median resistance of clean coincidence boundaries was about 90% in Al, 20% in Cu and 20% in Ni. Against less certain measurements it was about 50% in Au and 80% in Mo. Aluminium's coherent twin resisted 9 times as much as in its one measurement, in each of two programs. Earlier studies by this method missed too, as real boundaries in bulk metals resisted more than the calculated ones."}, {"for": ["Ta (bcc)", "W (bcc)"], "about": "Landauer transmission from plane-wave DFT, in r²SCAN, PBEsol, LAK (the meta-GGA of Lebeda, Aschebrock and Kümmel) and PBEsol+SOC (with spin–orbit coupling), across one flat, ordered boundary that r²SCAN relaxed from potentials' proposals. The resistance leaves out the perfect crystals' ballistic one. This method missed its lab check. As a share of what measured polycrystals show for each boundary crossed, which is itself uncertain by up to twofold, the median resistance of clean coincidence boundaries was about 90% in Al, 20% in Cu and 20% in Ni. Against less certain measurements it was about 50% in Au and 80% in Mo. Aluminium's coherent twin resisted 9 times as much as in its one measurement, in each of two programs. Earlier studies by this method missed too, as real boundaries in bulk metals resisted more than the calculated ones."}], "members": [{"member": "Mo (bcc)", "note": "In LAK: the program didn't reach its target for the k-points. In the transmission's longer slab r²SCAN leaves a force of 0.10 eV/Å on a relaxed atom.", "r²SCAN": 0.92, "PBEsol": 0.892, "LAK": 0.955}, {"member": "Nb (bcc)", "note": "In the transmission's longer slab r²SCAN leaves a force of 0.10 eV/Å on a relaxed atom.", "r²SCAN": 0.543, "PBEsol": 0.529, "LAK": 0.558}, {"member": "Ta (bcc)", "r²SCAN": 0.601, "PBEsol": 0.58, "LAK": 0.64, "PBEsol+SOC": 0.589}, {"member": "W (bcc)", "note": "In the transmission's longer slab r²SCAN leaves a force of 0.12 eV/Å on a relaxed atom.", "r²SCAN": 1.63, "PBEsol": 1.48, "LAK": 2.01, "PBEsol+SOC": 1.76}], "agreement": {"margin": 0.02, "all methods": {"on_each_member's_sign": {"agree": 4, "disagree": 0}, "on_each_pair's_order": {"agree": 6, "disagree": 0}}, "PBEsol against r²SCAN": {"on_each_member's_sign": {"agree": 4, "disagree": 0}, "on_each_pair's_order": {"agree": 6, "disagree": 0}, "mean_difference": -0.0532, "mean_absolute_difference_as_percent_of_the_mean_size": 5.8, "mean_absolute_difference_in_changes_between_members_as_percent_of_their_mean_size": 11.6}, "LAK against r²SCAN": {"on_each_member's_sign": {"agree": 4, "disagree": 0}, "on_each_pair's_order": {"agree": 6, "disagree": 0}, "mean_difference": 0.117, "mean_absolute_difference_as_percent_of_the_mean_size": 12.7, "mean_absolute_difference_in_changes_between_members_as_percent_of_their_mean_size": 30.7}, "PBEsol+SOC against r²SCAN": {"on_each_member's_sign": {"agree": 2, "disagree": 0}, "on_each_pair's_order": {"agree": 1, "disagree": 0}, "mean_difference": 0.059, "mean_absolute_difference_as_percent_of_the_mean_size": 6.4, "mean_absolute_difference_in_changes_between_members_as_percent_of_their_mean_size": 13.8}}}]}